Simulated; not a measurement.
{"formula": "Mg2VN3", "space_group": "Cmc2_1", "property": "relaxed structure and formation energy", "method": {"name": "r²SCAN", "program": "dft", "known_error": "On compounds other than oxides and halides in our tests, it missed measured formation enthalpies by 0.06 eV per atom and volumes by 1.6% on average. Its competing phases and elements may have used any of our builds. Put on one zero, their energies agreed within 0.13 meV per atom in nine of ten, but about one magnetic run in fifty ended in another state."}, "notes": ["A learned potential took the relaxation's first steps, and DFT finished it. No distortion of lower symmetry was looked for, except any that an order of spins or orbitals brings, so the crystal may be unstable against one.", "The hull is built from a list of measured and predicted phases of these elements, in the same method. Most of those were relaxed by a learned potential and then loosely by DFT, which in a few left the potential's cell as it was.", "In our tests the cohesive energies of 22 transition metals missed by 0.4 eV per atom on average, and a compound carries its elements' errors in proportion.", "A label such as N1 counts that element's sites, in the structure's order.", "The formation energy is relative to hcp Mg, bcc V and N₂ molecules.", "The relaxed crystal is itself among the listed phases, one from the Materials Project.", "The gap in r²SCAN is typically 20 to 30% too narrow, by our tests."], "values": {"formation_energy_eV_per_atom": -1.161, "energy_above_hull_meV_per_atom": 0, "cohesive_energy_eV_per_atom": 4.9, "band_gap_eV": 2.2, "gap_is_direct": false, "least_direct_gap_eV": 2.52, "density_g_per_cm3": 3.27, "volume_Å3_per_atom": 11.99, "magnetic_order": "none", "dimensions_of_bonding": 3, "is_polar": true, "nearest_neighbours_Å": {"V–N": 1.76, "Mg–N": 2.07}, "neighbours": {"Mg": "4 N at 2.07 to 2.12 Å [MgN₄ tetrahedron, angles 103 to 116°]", "V": "4 N (2 at 1.76, 1 at 1.85 and 1 at 1.86 Å), 4 Mg (2 at 3.14 and 2 at 3.18 Å) and 2 V at 3.16 Å [VN₄ tetrahedron]", "N1": "2 V at 1.85 and 1.86 Å (117° apart) and 2 Mg at 2.09 Å", "N2": "1 V at 1.76 Å and 3 Mg (1 at 2.07, 1 at 2.08 and 1 at 2.12 Å)"}, "shortest_distances_of_other_pairs_Å": {"Mg–Mg": 3.17}, "lowest_mixture_of_other_formulas": [{"formula": "MgVN2", "space_group": "R-3m", "share_of_atoms": 0.667, "formation_energy_eV_per_atom": -1.175, "structure_is_by_analogy": true}, {"formula": "Mg3N2", "space_group": "Ia-3", "share_of_atoms": 0.278, "formation_energy_eV_per_atom": -0.922, "structure_is_from": "the Materials Project"}, {"formula": "N2", "space_group": "Pa-3", "share_of_atoms": 0.056, "formation_energy_eV_per_atom": -0.016, "structure_is_from": "the Materials Project"}], "energy_above_that_mixture_meV_per_atom": -120}, "structure": {"cell": {"a": 9.849, "b": 5.788, "c": 5.05}, "sites": [["Mg", "8b", 0.1648, 0.1661, 0], ["V", "4a", 0, 0.3361, 0.4943], ["N", "4a", 0, 0.3641, 0.1296], ["N", "8b", 0.1484, 0.1839, 0.5824]], "relaxed_in": "r²SCAN", "before_relaxation": {"source": "a calculated one from the Materials Project", "space_group": "Cmc2_1", "cell": {"a": 9.872, "b": 5.799, "c": 5.043}, "sites": [["Mg", "8b", 0.165, 0.1656, 0], ["V", "4a", 0, 0.3362, 0.4945], ["N", "4a", 0, 0.3633, 0.1285], ["N", "8b", 0.1489, 0.1836, 0.5823]]}}, "notes_on_the_results": {"notes": ["Through its 4 N, Mg shares corners with 7 Mg (Mg–N–Mg 98 to 107°) and 5 V. Through its 4 N, V shares corners with 10 Mg and 2 V (V–N–V 117°).", "Another structure of this formula, one built by analogy with a form of Mg₂NbN₃, in space group C2/c, lies 21 meV per atom above the crystal.", "No moments survive from a start with parallel spins.", "The band gap is indirect, from a point near k = (0.06, 0.03, 0.47) to the zone-boundary point k = (1, 0, 0). The least direct gap lies at a point near k = (1, 0.07, 0). Here k is in the reciprocal axes of the conventional cell."]}, "run_times": {"relaxation_and_ground_state": ["r²SCAN single point, 2 runs (12 atoms): 11 s (256 k-points) and 19 s (72 k-points, spin-polarised) on 4 vCPUs.", "r²SCAN relaxation (12 atoms, 72 k-points, 5 steps): 18 s on 4 vCPUs (Intel Xeon 6975P-C).", "r²SCAN single point with band energies, 3 runs (12 atoms, 72 k-points): from 7 s (bands at 8 k-points) to 28 s (bands at 84 k-points) on 4 vCPUs, summing to 58 s.", "Together these used 7.1 vCPU-minutes."]}}